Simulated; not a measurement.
{"formula": "Ti2GeN", "space_group": "R-3m", "property": "optical response and colour of a metal", "method": {"name": "r²SCAN", "program": "dft", "known_error": "In our tests on 21 metals, its reflectance near 633 nm missed the measured one by 4 percentage points in the median, but by 19 to 28 in copper, TiN and AuAl₂, and in an earlier test by 38 in VN."}, "notes": ["The spectrum is that of independent particles, without local fields or spin–orbit coupling. The free electrons' damping isn't calculated, but taken as 0.1 eV. The transitions between bands are smeared by 0.1 eV, and their lifetimes, which would smooth peaks and dips, are left out.", "A reflectance is a flat surface's at normal incidence, and the colour is that of its mirror reflection in daylight. They and ε are means over polarisations. The film is free-standing and has that mean ε, and the sunlight is AM1.5G. The sphere is far smaller than the wavelength, and a value for a range is a mean over photon energy. The dip is the lowest clear local minimum from 390 to 750 nm, and its place is only rough.", "The lowest plasmon is taken as the first energy at which ε₁ rises through zero with an ε₂ under 2, or under 5 if that zero is sharp. The strongest peak of energy loss can lie far higher. Over 8 eV ε₁ often grazes zero, so the plasmon can be many eV wide, and another zero could have counted. Its energy hasn't been tested against measurement."], "values": {"unscreened_plasma_energy_of_free_electrons_eV": 5.32, "least_unscreened_plasma_energy_over_polarisations_eV": 4.1, "polarisation_of_plasmon_and_onset": "across c", "lowest_plasmon_eV": 16.25, "interband_onset_eV": null, "reflectance_percent": {"450 nm": 49, "550 nm": 55, "633 nm": 52, "650 nm": 50}, "permittivity_at_633_nm": {"ε1": 1.4, "ε2": 19}, "dip_in_reflectance": {"wavelength_nm": 400, "reflectance_percent": 42}, "interband_ε2": {"0.5 eV": 79, "0.75 eV": 54, "1 eV": 32, "1.25 eV": 24, "1.5 eV": 17, "2 eV": 20, "3 eV": 11, "5 eV": 8.2}, "colour_CIELAB": {"L*": 79, "a*": -3, "b*": 5, "C*": 6}, "sunlight_absorbed_by_an_opaque_piece_percent": 39, "daylight_through_a_10_nm_film_percent": 24, "width_of_hyperbolic_range_eV": 0.0, "absorption_of_a_small_sphere_in_water_um2_per_um3": {"400 to 700 nm": 17, "700 to 1350 nm": 6.1}, "mean_interband_ε2_from_800_to_2500_nm": 38}, "structure": {"cell": {"a": 3.032, "c": 19.506}, "sites": [["Ti", "6c", 0, 0, 0.2246], ["Ge", "3a", 0, 0, 0], ["N", "3b", 0, 0, 0.5]], "relaxed_in": "r²SCAN", "starting_structure": "a calculated one from the Alexandria database"}, "ground_state": {"method": "r²SCAN", "program": "dft", "energy_above_hull_meV_per_atom": 107, "magnetic_order": "none"}, "notes_on_the_results": {"notes": ["The free electrons' plasma energy is 5.32 eV (5.8 across c and 4.1 along c). The plasmon is given for light polarised across c, where the crystal conducts best. That polarisation's ε₁ first rises through zero at 1.84 eV, but with an ε₂ of 18 that is too damped to count as a plasmon. The lowest zero that is sharp, or has little loss, is the plasmon at 16.25 eV.", "Up to 8 eV, the mean ε₂ of the transitions between bands has local peaks of 20 at 2.1 eV and 11 at 6.0 eV. For light polarised across c, the ε₂ of the transitions between bands is already over 1 at 0.3 eV, the lowest energy that is looked at, so no onset is given. A clear window, in which it stays under 1 just above the plasmon, is looked for only where the plasmon lies under 5 eV.", "At 633 nm, depending on the polarisation, it reflects 53% across c and 49% along c, a contrast of 3 points by the unrounded values.", "The absorption of a small sphere of it in water has no strong, clear peak between 0.5 and 5 eV, but rises to 60 μm² per μm³ by 5 eV. The sphere's plasmon needs ε₁ near −3.5 and a small ε₂.", "From 3.78 eV to 6.01 eV, ε₁ is negative for one polarisation and positive for another, and that is the widest of several such stretches. But to count as hyperbolic it has to be larger in size than ε₂ in both, and no such range is 0.05 eV wide. Within that stretch it comes nearest at 5.08 eV, where ε is −2.6 + 7.5i across c and 2.9 + 9.9i along c.", "The remaining notes are on the crystal's structure and ground state.", "Another structure of this formula, one from OQMD in space group P6_3/mmc, lies 83 meV per atom below the crystal."]}, "run_times": {"this_property": ["r²SCAN single point with independent-particle optics (4 atoms, 1,372 k-points, 51 bands, k·p interpolation between the k-points): 33 s on 4 vCPUs (AMD EPYC)."]}}